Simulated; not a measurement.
{"formula": "Ba5Re3O15(NO3)", "space_group": "P6_3cm", "property": "point defect", "of": {"defect": "O vacancy", "site": ["O", "12d", 0.1291, 0.3965, 0.9399]}, "method": {"name": "r²SCAN supercell at one k-point, searched from several starting structures in PBEsol, corrected for its size, and set against HSE06's band edges", "program": "VASP 6.6.1, with our DFT code for the band edges and the permittivity, and pydefect 0.10.1 for the correction", "known_error": "Seven anion vacancies' levels were 0.6 eV from measured ones on average; formation energies were 0.5 eV off for Schottky and Frenkel pairs, nearly all in halides, and a like calculation of neutral oxygen vacancies was 0.8 eV off."}, "notes": ["The remaining notes are on the crystal's structure and ground state.", "The gap in r²SCAN is typically 20 to 30% too narrow, by our tests."], "caution": "Some of these results are doubtful; see the notes after them.", "values": {"stable_charges": null, "transition_levels": null, "formation_energy_with_fermi_level_at_valence_band_top_eV": null, "formation_energy_with_fermi_level_in_mid_gap_eV": null}, "structure": {"cell": {"a": 11.281, "c": 7.697}, "sites": [["Ba", "4b", "1/3", "2/3", 0], ["Ba", "6c", 0.2778, 0, 0.2464], ["Re", "6c", 0.395, 0, 0.7977], ["N", "2a", 0, 0, 0.4136], ["O", "6c", 0.1109, 0, 0.912], ["O", "6c", 0.3036, 0, 0.6157], ["O", "12d", 0.1276, 0.5508, 0.2564], ["O", "12d", 0.1291, 0.3965, 0.9399]], "relaxed_in": "r²SCAN", "starting_structure": "a measured one from the Crystallography Open Database"}, "ground_state": {"method": "r²SCAN", "program": "our DFT code", "energy_above_hull_meV_per_atom": 0, "magnetic_order": "none"}, "notes_on_the_results": {"notes": ["The perfect crystal gains by a distortion that a defect or a carrier set off in another calculation, so it is probably unstable at 0 K, and these numbers are for the undistorted form.", "Charges from +2 to 0 were calculated, in a supercell of 108 atoms whose images lie 11.3 Å apart. There, at one mean-value k-point, away from Γ, VASP relaxed seven defect structures with PBEsol, and then, with r²SCAN, the best at each charge that the defect held. A relaxation stops, often at its first step in the second functional, once it is predicted to gain under 4 meV more in the first or 8 meV in the second, and that gain is counted. One that runs out of steps may have up to 50 meV left. The size correction (after Kumagai and Oba) uses a static permittivity taken as 9.6 to 11.1 by axis. In our DFT code's perturbation theory with r²SCAN a polar vibration is imaginary, at 52i cm⁻¹, so the crystal has no static permittivity of its own, and that vibration is taken as real and very soft. Of two sites it is on the one that is lowest at a charge of +2, by 1.91 eV in PBEsol. Its other charges were started only there, and on another site its levels may differ. Of the four sites that O has, only three were calculated.", "The band edges are HSE06's, by our DFT code, 4.0 eV apart. Aligned by the mean electrostatic potential, HSE06's valence-band top lies 0.76 eV below r²SCAN's, and its conduction-band bottom 0.49 eV above r²SCAN's, whose gap is 2.72 eV with the supercell's settings. These values leave out spin–orbit coupling, which hardly changes the ground state's gap. Unless it is said below, a deep level stays put while those edges move, so its depth changes by that edge's shift.", "The defect's levels aren't settled, since at a charge of +1 a run didn't finish or didn't settle.", "The study goes on without counting those runs of the defect, so none of the numbers below is settled. As the Fermi level rises through the gap, the defect's charge goes from +2 to +1, then 0. (+2/+1) lies 2.21 eV above the valence-band top and 1.76 eV below the conduction-band bottom. (+1/0) lies 2.95 eV above the valence-band top and 1.02 eV below the conduction-band bottom.", "At a charge of +2, its nearest Re (at first 1.82 Å away) moves about 0.3 Å outwards. At a charge of +1, with one unpaired electron and 69% of the atoms' spin on one Re, its nearest Re (at first 1.82 Å away) moves about 0.25 Å outwards. At a charge of 0, its nearest Re (at first 1.82 Å away) moves about 0.25 Å outwards.", "Formation energy, not settled: 0.94 eV with the Fermi level in mid-gap (−3.03 eV at the valence-band top and 2.13 eV at the conduction-band bottom), with a chemical potential, counted from the element at 0 K, of −1.04 eV for O, in equilibrium with N₂ gas at 1000 K and 1 bar and solid Ba₅Re₃O₁₆ from the Materials Project. By these energies the crystal can't form from N₂ and O₂ at 1000 K and 1 bar (−1.03 eV for N and −1.10 eV for O), so the growth that needs the least of those gases is taken, whether or not it is the best. Where the energy is below zero, the defect would form until it had moved the Fermi level.", "At a charge of +1 the defect can capture a hole from the valence-band top, which frees 2.21 eV. Its luminescence isn't settled, since its levels aren't, so these numbers are only for information. The atoms then move, by 7.0 amu^½ Å in mass-weighted distance, and give 1.34 eV to phonons, so the emission peaks at 0.87 eV. Of that relaxation, 0.21 eV is the correction for the cell's size, mostly for the ions' polarisation beyond it. The motion and its forces are only those within the cell. By the forces that set off that motion, the phonons' mean energy is 48 meV, and so the Huang–Rhys factor is 28. That makes the band 0.60 eV wide at half its height in the cold, and 0.70 eV at 300 K. The two states' parabolas cross 0.14 eV up, which is the classical barrier to capture without light. Any error in HSE06's gap passes into these energies.", "At a charge of +1 at least one starting structure didn't settle, or rearranged the whole cell, and is left out. It didn't settle on every site, so a lower one may have been missed. No run was made at a negative charge, since the search stops where PBEsol shows no level of the defect's own for more electrons, so such a state isn't ruled out.", "The remaining notes are on the crystal's structure and ground state.", "The crystal's relaxation moved far from the starting structure."]}, "run_times": {"this_property": ["Our DFT code, HSE06 single point with band energies (54 atoms, 12 k-points, bands at 4 k-points): 4.9 min on 32 vCPUs (AMD EPYC).", "Our DFT code, r²SCAN single point with band energies (54 atoms, 36 k-points, bands at 4 k-points): 20 s on 16 vCPUs (Intel Xeon).", "Our DFT code, r²SCAN DFPT Γ-point phonons, permittivity and Born charges with their ground state (54 atoms, 36 k-points, further k-points of its own for the field's response): 10 min on 16 vCPUs (AMD EPYC).", "pydefect, finite-size charge corrections, 7 runs: 2 to 4 s each on 4 vCPUs, summing to 19 s.", "Its runs, timed or not, include those on the perfect crystal, and any on an element, but not those behind its hull of competing phases."]}}